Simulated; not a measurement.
{"formula": "ScTaO4", "space_group": "P2_1/c", "property": "band gap", "method": {"name": "HSE06, without phonons or spin–orbit coupling, but for the values that name the coupling", "program": "dft"}, "notes": ["The change that spin–orbit coupling makes to the gap is from HSE06 made self-consistent with it."], "structure": {"cell": {"a": 5.706, "b": 4.775, "c": 5.677, "beta": 112.93}, "sites": [["Sc", "2a", 0, 0, 0], ["Ta", "2d", 0.5, 0, 0.5], ["O", "4e", 0.1681, 0.1828, 0.3642], ["O", "4e", 0.3626, 0.707, 0.6682]], "relaxed_in": "r²SCAN", "starting_structure": "a calculated one from the Alexandria database"}, "values": {"band_gap_eV": 4.21, "gap_type": "direct", "valence_top_at": "Γ", "conduction_bottom_at": "Γ", "least_direct_gap_eV": 4.21, "band_gap_with_spin_orbit_eV": 4.2, "least_direct_gap_with_spin_orbit_eV": 4.2}, "ground_state": {"method": "r²SCAN", "program": "dft", "energy_above_hull_meV_per_atom": 27, "band_gap_eV": 3.16, "band_gap_with_spin_orbit_eV": 3.14, "magnetic_order": "none"}, "notes_on_the_results": {"notes": ["The remaining notes are on the crystal's structure and ground state.", "The crystal lies 27 meV per atom above another structure of this formula, one from the Materials Project in space group P2/c."], "on_the_method": {"known_error": "In our tests on 35 oxides of early transition metals to which it gave over 4 eV, HSE06's gap was always wider than the measured one, mostly an edge of absorption, by 1.0 eV on average."}}, "run_times": {"this_property": ["HSE06 single point with band energies (12 atoms, 36 k-points, bands at 4 k-points): 13 s on 16 vCPUs (AMD EPYC).", "HSE06 single point (12 atoms, 30 k-points): 11 s on 16 vCPUs (AMD EPYC).", "HSE06+SOC single point (12 atoms, 30 k-points): 37 s on 16 vCPUs (AMD EPYC).", "Together these used 16 vCPU-minutes."]}}